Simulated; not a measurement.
{"formula": "Fe2Rh3", "space_group": "P-3m1", "property": "electric field gradients and quadrupole couplings", "method": {"name": "r²SCAN", "program": "dft", "known_error": "In our tests on 74 crystals, none a known magnet or with a U, 83 quadrupole couplings lay typically 10% from the measured ones, but small ones can be far off, and in four salts with nearly degenerate d orbitals Fe's Mössbauer splittings were mostly 1.6 to 3 times too large."}, "notes": ["The gradients are for atoms at rest. Vzz is the tensor's principal value of largest size. A site's number counts its element's sites in the structure's order.", "The gradients are those of the magnetic state, whose order, uneven filling of the orbitals or slight distortion can give a site a gradient or an asymmetry that the structure's symmetry forbids. Where it makes a site's atoms differ, the largest is given.", "The remaining notes are on the crystal's structure and ground state.", "r²SCAN puts the magnetic metals Cr, Fe and Co too low in energy beside many of their compounds, so one that has been made can seem unstable, most of all where that element is among its competing phases.", "r²SCAN can give a metal moments that are too large, or that the real one lacks, and can choose the wrong order."], "caution": "Some of these results are doubtful; see the notes after them.", "values": {"sites": {"Fe": {"Vzz_1e21_V_per_m2": -1.64, "asymmetry": 0.0, "Vzz_axis": "along c"}, "Rh1": {"Vzz_1e21_V_per_m2": -1.85, "asymmetry": 0.0}, "Rh2": {"Vzz_1e21_V_per_m2": -2.35, "asymmetry": 0.0}}}, "structure": {"cell": {"a": 2.746, "c": 10.374}, "sites": [["Fe", "2d", "1/3", "2/3", 0.1989], ["Rh", "1a", 0, 0, 0], ["Rh", "2d", "1/3", "2/3", 0.6096]], "relaxed_in": "r²SCAN", "starting_structure": "a calculated one from the Alexandria database"}, "ground_state": {"method": "r²SCAN", "program": "dft", "energy_above_hull_meV_per_atom": 126, "magnetic_order": "antiferromagnetic"}, "notes_on_the_results": {"notes": ["By Löwdin's projections, Fe's d orbitals hold 6.48 electrons, and dxy + dx²−y² − (dxz + dyz)/2 − dz² is +0.07, with z along the axis of Vzz. These counts move charge from anions to cations, so they compare only between sites with like neighbours, and to about 0.03 electron. A positive imbalance makes Vzz more positive, but uneven p orbitals, which aren't counted, often outweigh it.", "At Rh1 and Rh2, a coarser mesh of k-points may change the gradient by up to a quarter, or by 0.04 × 10²¹ V/m² where it is small.", "The remaining notes are on the crystal's structure and ground state.", "The ground state leaves out spin–orbit coupling, which is strong on Rh, and can change or remove the moments, and with them the order and any gap."]}, "run_times": {"this_property": ["r²SCAN single point with electric field gradients, 2 runs (10 atoms, spin-polarised): 57 s (1,521 k-points) and 59 s (3,468 k-points) on 16 vCPUs (Intel Xeon).", "r²SCAN single point (10 atoms, 900 k-points, spin-polarised): 14 s on 16 vCPUs (AMD EPYC).", "Together these used 35 vCPU-minutes."]}}